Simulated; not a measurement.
{"formula": "W5RhIr6", "space_group": "Immm", "property": "electric field gradients and quadrupole couplings", "method": {"name": "r²SCAN", "program": "dft", "known_error": "These runs use's own PAW data, which differ from the ground state's."}, "notes": ["The gradients are for atoms at rest. Vzz is the tensor's principal value of largest size. A coupling is the size of eQVzz/h, for the isotope's tabulated quadrupole moment Q (Stone, IAEA, INDC(NDS)-0833, 2021). A site's number counts its element's sites in the structure's order.", "Spin–orbit coupling is left out, which can move the gradients at and beside W and Ir. In our tests it moved some heavy elements' by next to nothing, and Bi's in Bi₂Se₃ by over half.", "We haven't compared a gradient at W1, W2 and W3 with measurement, so the known error doesn't cover it."], "caution": "Some of these results are doubtful; see the notes after them.", "values": {"sites": {"W1": {"Vzz_1e21_V_per_m2": -5.22, "asymmetry": 0.34}, "W2": {"Vzz_1e21_V_per_m2": 5.28, "asymmetry": 0.42}, "W3": {"Vzz_1e21_V_per_m2": 5.17, "asymmetry": 0.77}, "Rh": {"Vzz_1e21_V_per_m2": -1.13, "asymmetry": 0.94}, "Ir1": {"Vzz_1e21_V_per_m2": 2.38, "asymmetry": 0.63, "Vzz_axis": "along c", "isotope": "191Ir", "quadrupole_coupling_size_MHz": 46.9, "highest_NQR_line_MHz": 25.0}, "Ir2": {"Vzz_1e21_V_per_m2": -3.51, "asymmetry": 0.07, "Vzz_axis": "at 17° to its shortest bond (to W)", "isotope": "191Ir", "quadrupole_coupling_size_MHz": 69.3, "highest_NQR_line_MHz": 34.7}}}, "structure": {"cell": {"a": 3.897, "b": 7.773, "c": 11.67}, "sites": [["W", "2a", 0, 0, 0], ["W", "4i", 0, 0, 0.3326], ["W", "4j", 0.5, 0, 0.1661], ["Rh", "2d", 0.5, 0, 0.5], ["Ir", "4h", 0, 0.2527, 0.5], ["Ir", "8l", 0, 0.2508, 0.1667]], "relaxed_in": "r²SCAN", "starting_structure": "a calculated one from the Alexandria database"}, "ground_state": {"method": "r²SCAN", "program": "dft", "energy_above_hull_meV_per_atom": 49, "magnetic_order": "none"}, "notes_on_the_results": {"notes": ["At Ir1, a coarser mesh of k-points changes the gradient by 6%.", "At Ir2, a coarser mesh of k-points changes the gradient by 5%.", "By Löwdin's projections in the DFT code, Ir1's d orbitals hold 7.88 electrons, and dxy + dx²−y² − (dxz + dyz)/2 − dz² is +0.01, with z along the axis of Vzz; Ir2's d orbitals hold 7.87 electrons, and dxy + dx²−y² − (dxz + dyz)/2 − dz² is 0.00, with z along the axis of Vzz. These counts move charge from anions to cations, so they compare only between sites with like neighbours, and to about 0.03 electron. A positive imbalance makes Vzz more positive, but uneven p orbitals, which aren't counted, often outweigh it.", "The gradient at Ir1 and Ir2 is less sure than the known error says.", "At W1, W2, W3 and Rh, a coarser mesh of k-points may change the gradient by up to a quarter, or by 0.04 × 10²¹ V/m² where it is small.", "Where the asymmetry is near 1, Vzz's sign and axis say little."]}, "run_times": {"this_property": ["r²SCAN single point with electric field gradients (12 atoms, 1,080 k-points): 84 s on 4 vCPUs (Intel Xeon).", "r²SCAN single point with electric field gradients on a coarser k-mesh as a check (12 atoms, 540 k-points): 68 s on 4 vCPUs (Intel Xeon).", "r²SCAN single point (12 atoms, 540 k-points): 23 s on 16 vCPUs (Intel Xeon).", "Together these used 16 vCPU-minutes."]}}